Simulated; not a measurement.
{"formula": "CeAg2Si2", "space_group": "I4/mmm", "property": "magnetic moments under pressure", "method": {"name": "r²SCAN, from cells of slightly less and more volume with the shape and atoms relaxed, at 0 K", "program": "dft", "known_error": "In our tests of r²SCAN on three strongly magnetic metals, the net moment's fall with pressure was within 12% of the measured one in two of them, but three times too small in YFe₂, and in 29 crystals whose d ln m/d ln V was 1 or more, another meta-GGA found no magnetic order in half, and typically differed by a factor of two in the rest."}, "notes": ["The remaining notes are on the crystal's structure and ground state.", "r²SCAN leaves the 4f electron of trivalent Ce at the Fermi level, which can make an insulator a metal. A partly filled 4f shell has several states in r²SCAN, and a calculation can end in one that is up to 0.1 eV per atom above the lowest.", "r²SCAN can give a metal moments that are too large, or that the real one lacks, and can choose the wrong order."], "caution": "Some of these results are doubtful; see the notes after them.", "values": {"log_moment_slope_with_log_volume": null, "hydrostatic_bulk_modulus_GPa": null}, "structure": {"cell": {"a": 4.239, "c": 10.719}, "sites": [["Ce", "2a", 0, 0, 0], ["Ag", "4d", 0, 0.5, 0.25], ["Si", "4e", 0, 0, 0.3915]], "relaxed_in": "r²SCAN", "starting_structure": "a measured one from the Crystallography Open Database"}, "ground_state": {"method": "r²SCAN", "program": "dft", "energy_above_hull_meV_per_atom": 0, "magnetic_order": "antiferromagnetic", "kind_of_order_is_decided_in_this_method": false}, "notes_on_the_results": {"notes": ["Under pressure the energy jumps in a strained cell, as it does where the electrons end in another state, so no slope is given.", "Its elastic constants didn't settle whether the structure is mechanically stable, and these results are for it with its symmetry kept.", "The remaining notes are on the crystal's structure and ground state.", "The magnetic order is undecided, since the states that were compared may fill their orbitals differently."]}, "run_times": {"this_property": ["r²SCAN relaxation in a fixed cell, 7 runs (10 atoms, 432 k-points, spin-polarised): from 99 s to 12 min (both of those: 3 steps) on 16 vCPUs (AMD EPYC), summing to 38 min."]}}